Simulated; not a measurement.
{"formula": "Sc4OsCu2Ga", "space_group": "R-3m", "property": "plasma frequency and Fermi velocity", "method": {"name": "r²SCAN", "program": "The DFT code and BoltzTraP2 26.3.1", "known_error": "In our tests on 28 metals, its plasma frequencies missed the measured ones by 13% in the median and were mostly too high, most of all in the magnets Fe and FeSn, at 1.7 and 2.6 times the measured."}, "notes": ["BoltzTraP2 interpolated the bands from 1030 irreducible k-points. The sums over the Fermi surface are at 300 K, without spin–orbit coupling. The plasma frequency is Drude's, unscreened. All electrons are taken to have one mean free path λ, which isn't calculated. Correlations that make electrons heavier are left out."], "values": {"plasma_frequency_eV": 3.91, "rms_fermi_velocity_1e5_m_per_s": 4.36, "resistivity_times_mean_free_path_1e-16_ohm_m2": 14.7, "lowest_plasma_frequency_eV": 3.46, "highest_plasma_frequency_eV": 4.11, "resistivity_times_mean_free_path_along_best_axis_1e-16_ohm_m2": 13.4, "resistivity_times_mean_free_path_along_worst_axis_1e-16_ohm_m2": 18.5}, "structure": {"cell": {"a": 4.596, "c": 22.662}, "sites": [["Sc", "6c", 0, 0, 0.1204], ["Sc", "6c", 0, 0, 0.3712], ["Os", "3a", 0, 0, 0], ["Cu", "6c", 0, 0, 0.2495], ["Ga", "3b", 0, 0, 0.5]], "relaxed_in": "r²SCAN", "starting_structure": "a calculated one from the Alexandria database"}, "ground_state": {"method": "r²SCAN", "program": "dft", "energy_above_hull_meV_per_atom": 0, "magnetic_order": "none"}, "notes_on_the_results": {"notes": ["The plasma frequency is 4.11 eV in the ab plane and 3.46 along c, with a root mean square of 3.91. On their own k-mesh, these sums have 0.53 states per eV and atom at the Fermi level.", "The resistivity times λ is 13.4 × 10⁻¹⁶ Ω m² in the ab plane and 18.5 along c, with a harmonic mean of 14.7."]}, "run_times": {"this_property": ["r²SCAN single point with band energies, 2 runs (8 atoms, 392 k-points): 17 s (bands at 58 k-points) and 25 s (bands at 144 k-points) on 4 vCPUs (Intel Xeon).", "r²SCAN single point with band energies, 5 runs (8 atoms, 392 k-points): from 11 s (bands at 320 k-points) to 22 s (bands at 1,030 k-points) on 16 vCPUs (Intel Xeon), summing to 78 s.", "BoltzTraP2, band interpolation and Boltzmann transport, 4 runs (8 atoms, 5 bands): from 4 s (58 irreducible k-points) to 8 s (1,030 irreducible k-points) on 4 vCPUs (Intel Xeon), summing to 21 s.", "Together these used 25 vCPU-minutes."]}}